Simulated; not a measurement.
{"formula": "Nb2NiS6", "space_group": "C2/m", "property": "band gap", "method": {"name": "HSE06, without phonons or spin–orbit coupling", "program": "dft", "known_error": "In our tests HSE06 closed several narrow gaps, of up to 0.3 eV, and an optical one of 0.75 eV. A zero can also be false where the real crystal has a lower symmetry."}, "notes": ["The calculation keeps the crystal's symmetry, so it could miss a gap that needs orbitals or charges to order, or atoms to pair."], "values": {"band_gap_eV": 0.0}, "structure": {"cell": {"a": 11.901, "b": 3.283, "c": 9.881, "beta": 117.76}, "sites": [["Ni", "2a", 0, 0, 0], ["Nb", "4i", 0.3178, 0, 0.7115], ["S", "4i", 0.0065, 0, 0.2256], ["S", "4i", 0.2071, 0, 0.1171], ["S", "4i", 0.3418, 0, 0.4619]], "relaxed_in": "r²SCAN+rVV10", "starting_structure": "a calculated one from the Open Quantum Materials Database"}, "ground_state": {"method": "r²SCAN+rVV10", "program": "dft", "energy_above_hull_meV_per_atom": 14, "band_gap_eV": 0.0, "magnetic_order": "none"}, "notes_on_the_results": {"notes": ["The bands touch, cross or nearly do, so any gap is under 0.05 eV.", "The band edges aren't followed once the gap has closed, so how far the bands overlap or have crossed is unknown."]}, "run_times": {"this_property": ["HSE06 single point with band energies (9 atoms, 108 k-points, bands at 9 k-points): 31 s on 16 vCPUs (AMD EPYC).", "HSE06 single point (9 atoms, 108 k-points): 59 s on 16 vCPUs (AMD EPYC).", "Together these used 24 vCPU-minutes."]}}